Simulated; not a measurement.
{"formula": "SrBiMnFeO6", "space_group": "R3", "property": "orbital make-up of the electronic states", "method": {"name": "r²SCAN+U (U = 1.7 eV on Mn and 2.5 eV on Fe), with Löwdin's projections of the states", "program": "our DFT code", "known_error": "In our tests on eleven compounds of Cr to Ni, VASP's U, which acts on other orbitals than our DFT code's, gave the d states 1 to 9 points more of the valence edge, in one made the lowest empty state another band's, and moved the d states' centre up by up to 0.4 eV and the anion's p down by up to 0.6 in the five where those were compared, while another choice of orbitals often changes a share by 10 to 60% of itself."}, "notes": ["Our DFT code projects the states on free atoms' orbitals, made orthogonal by Löwdin's method, and our own script averages over energy, so counts and shares are approximate.", "A shell's centre is the mean energy of the middle 80% of its filled states, over all its element's atoms, and its marks are the means around their 10% and 90% points. Its count includes its share of the bonds, so a formally empty shell has one too.", "What a shell has below the lowest energy that is counted, as in the 2s bands of N, O and F, is left out, so its count can be short.", "Energies are from the valence-band top, and states are counted down to −12 eV, or −17 for Bi 6s. A shell may have gaps between its marks, so its centre is a mean and needn't be a level. Weight in a distant band can pull a mark far out, and the centre too.", "The U lowers the filled states of the shell that it acts on and raises the empty ones, so these figures depend on its size.", "The shares of the highest filled and the lowest empty state are means over any states that are degenerate with them. Those within 0.3 eV can differ, since a flatter band nearby can outweigh that state.", "The rest of the states lies in shells that aren't named, such as most elements' outer s, or in no orbital, as between the atoms. Most metals' empty p shells aren't projected on, so their neighbours' counts and shares take in part of that weight.", "The empty d shell of Sr is projected on for the shares, and not for the counts.", "The d shell of Sr is wide enough to take in part of the neighbours' states, so its weight in the filled states can be too high.", "These states are calculated without spin–orbit coupling, which would split Bi 6p.", "The remaining notes are on the crystal's structure and ground state.", "In our tests on oxides, the gap in r²SCAN with a U missed measured ones by 0.5 eV on average, and was about as often too wide as too narrow.", "r²SCAN+U can choose the wrong magnetic order, or give one to a crystal that really has none."], "values": {"filled_shells": {"Bi 6s": {"electrons_per_atom": 1.8, "centre_eV": -8.51, "lower_mark_eV": -9.8, "upper_mark_eV": -1.3}, "Bi 6p": {"electrons_per_atom": 1.3, "centre_eV": -3.63, "lower_mark_eV": -5.6, "upper_mark_eV": -1.5}, "Mn 3d": {"electrons_per_atom": 4.8, "centre_eV": -4.02, "lower_mark_eV": -5.7, "upper_mark_eV": -1.3}, "Fe 3d": {"electrons_per_atom": 5.6, "centre_eV": -5.97, "lower_mark_eV": -7.1, "upper_mark_eV": -2.1}, "O 2p": {"electrons_per_atom": 5.1, "centre_eV": -2.63, "lower_mark_eV": -5.5, "upper_mark_eV": -0.7}}, "shares_within_0.3_eV_of_the_valence_band_top_percent": {"O 2p": 78, "Bi 6s": 7, "Fe 3d": 6, "Mn 3d": 5, "Bi 6p": 1, "Sr 4d": 1, "the rest": 2}, "shares_within_0.3_eV_of_the_conduction_band_bottom_percent": {"Mn 3d": 51, "O 2p": 32, "Bi 6p": 2, "Fe 3d": 1, "the rest": 14}, "shares_of_the_highest_filled_state_percent": {"O 2p": 78, "Fe 3d": 11, "Mn 3d": 4, "Bi 6s": 3, "Bi 6p": 1, "the rest": 2}, "shares_of_the_lowest_empty_state_percent": {"Mn 3d": 53, "O 2p": 26, "Bi 6p": 3, "Fe 3d": 1, "the rest": 17}, "other_spins_edge_below_the_valence_band_top_eV": 0.27, "other_spins_edge_above_the_conduction_band_bottom_eV": 0.41, "top_and_bottom_have_opposite_spins": false}, "structure": {"cell": {"a": 5.507, "c": 13.349}, "sites": [["Sr", "3a", 0, 0, 0], ["Bi", "3a", 0, 0, 0.4788], ["Mn", "3a", 0, 0, 0.2518], ["Fe", "3a", 0, 0, 0.7533], ["O", "9b", 0.0214, 0.554, 1.0109], ["O", "9b", 0.1139, 0.3425, 0.8399]], "relaxed_in": "r²SCAN+U (U = 1.7 eV on Mn and 2.5 eV on Fe)", "starting_structure": "a calculated one from the Materials Project"}, "ground_state": {"method": "r²SCAN+U", "program": "our DFT code", "energy_above_hull_meV_per_atom": 8, "magnetic_order": "ferromagnetic"}, "run_times": {"this_property": ["Our DFT code, r²SCAN+U single point with density of states, 2 runs (10 atoms, 6×6×6 k-mesh, 13×13×13 k-mesh for the density of states, spin-polarised): 52 to 56 s each on 16 vCPUs (AMD EPYC).", "Of these, the runs added for the analysis of the shells (methods run: r²SCAN+U) used 15 vCPU-minutes.", "Of these, the runs added for the analysis of the band edges (methods run: r²SCAN+U) used 14 vCPU-minutes.", "A calculation may also rest on runs that weren't added for it."]}}